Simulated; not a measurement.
{"formula": "GdRu3B2", "space_group": "P6/mmm", "property": "plasma frequency and Fermi velocity", "method": {"name": "r²SCAN", "program": "The DFT code and BoltzTraP2 26.3.1", "known_error": "In our tests on 28 metals, its plasma frequencies missed the measured ones by 13% in the median and were mostly too high, most of all in the magnets Fe and FeSn, at 1.7 and 2.6 times the measured."}, "notes": ["BoltzTraP2 interpolated the bands from 528 irreducible k-points. The sums over the Fermi surface are at 300 K, without spin–orbit coupling. The plasma frequency is Drude's, unscreened. All electrons are taken to have one mean free path λ, which isn't calculated. Correlations that make electrons heavier are left out.", "These are the figures of the magnetic order that is given, and can change much with that order.", "The remaining notes are on the crystal's structure and ground state.", "r²SCAN can choose the wrong magnetic order in a metal."], "structure": {"cell": {"a": 5.495, "c": 3.019}, "sites": [["Gd", "1a", 0, 0, 0], ["Ru", "3g", 0.5, 0, 0.5], ["B", "2c", "1/3", "2/3", 0]], "relaxed_in": "r²SCAN", "starting_structure": "a measured one from the Crystallography Open Database"}, "values": {"plasma_frequency_eV": 4.48, "rms_fermi_velocity_1e5_m_per_s": 4.01, "resistivity_times_mean_free_path_1e-16_ohm_m2": 11.0, "lowest_plasma_frequency_eV": 3.87, "highest_plasma_frequency_eV": 5.51, "resistivity_times_mean_free_path_along_best_axis_1e-16_ohm_m2": 8.45, "resistivity_times_mean_free_path_along_worst_axis_1e-16_ohm_m2": 13.0, "spin_polarisation_of_current_percent": -8}, "ground_state": {"method": "r²SCAN", "program": "dft", "energy_above_hull_meV_per_atom": 6, "magnetic_order": "ferromagnetic"}, "notes_on_the_results": {"notes": ["The plasma frequency is 3.87 eV in the ab plane and 5.51 along c, with a root mean square of 4.48.", "The resistivity times λ is 13.0 × 10⁻¹⁶ Ω m² in the ab plane and 8.45 along c, with a harmonic mean of 11.0.", "The mean plasma frequency is 3.04 eV for the majority spin and 3.30 eV for the minority spin, which add in squares. In these sums the two spins have 0.37 and 0.26 states per eV and atom, with root-mean-square velocities of 3.55 and 4.59 × 10⁵ m/s. With one relaxation time, the current's spin polarisation is 8%, in favour of the minority spin."]}, "run_times": {"this_property": ["r²SCAN single point with band energies (6 atoms, 1,296 k-points, bands at 96 k-points, spin-polarised): 21 s on 4 vCPUs (AMD EPYC).", "r²SCAN single point with band energies, 4 runs (6 atoms, 1,296 k-points, spin-polarised): from 11 s (bands at 320 k-points) to 20 s (bands at 228 k-points) on 16 vCPUs (AMD EPYC), summing to 60 s.", "BoltzTraP2, band interpolation and Boltzmann transport, 3 runs (6 atoms, 13 bands): from 15 s (528 irreducible k-points) to 17 s (228 irreducible k-points) on 4 vCPUs (AMD EPYC), summing to 49 s.", "Together these used 21 vCPU-minutes."]}}